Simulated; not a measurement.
{"formula": "Nb4Ga2CN", "space_group": "P-3m1", "property": "plasma frequency and Fermi velocity", "method": {"name": "r²SCAN", "program": "The DFT code and BoltzTraP2 26.3.1", "known_error": "In our tests on 28 metals, its plasma frequencies missed the measured ones by 13% in the median and were mostly too high, most of all in the magnets Fe and FeSn, at 1.7 and 2.6 times the measured."}, "notes": ["BoltzTraP2 interpolated the bands from 589 irreducible k-points. The sums over the Fermi surface are at 300 K, without spin–orbit coupling. The plasma frequency is Drude's, unscreened. All electrons are taken to have one mean free path λ, which isn't calculated. Correlations that make electrons heavier are left out."], "structure": {"cell": {"a": 3.056, "c": 13.979}, "sites": [["Nb", "2d", "1/3", "2/3", 0.0901], ["Nb", "2d", "1/3", "2/3", 0.4046], ["Ga", "2d", "1/3", "2/3", 0.7516], ["C", "1a", 0, 0, 0], ["N", "1b", 0, 0, 0.5]], "relaxed_in": "r²SCAN", "starting_structure": "a calculated one from the Open Quantum Materials Database"}, "values": {"plasma_frequency_eV": 3.52, "rms_fermi_velocity_1e5_m_per_s": 4.58, "resistivity_times_mean_free_path_1e-16_ohm_m2": 20.3, "lowest_plasma_frequency_eV": 1.52, "highest_plasma_frequency_eV": 4.17, "resistivity_times_mean_free_path_along_best_axis_1e-16_ohm_m2": 14.7, "resistivity_times_mean_free_path_along_worst_axis_1e-16_ohm_m2": 81.6}, "ground_state": {"method": "r²SCAN", "program": "dft", "energy_above_hull_meV_per_atom": 58, "magnetic_order": "none"}, "notes_on_the_results": {"notes": ["The plasma frequency is 4.17 eV in the ab plane and 1.52 along c, with a root mean square of 3.52. On their own k-mesh, these sums have 0.32 states per eV and atom at the Fermi level.", "The resistivity times λ is 14.7 × 10⁻¹⁶ Ω m² in the ab plane and 81.6 along c, with a harmonic mean of 20.3."]}, "run_times": {"this_property": ["r²SCAN single point with band energies, 2 runs (8 atoms, 441 k-points): 15 s (bands at 100 k-points) and 17 s (bands at 181 k-points) on 4 vCPUs (AMD EPYC).", "r²SCAN single point with band energies, 3 runs (8 atoms, 441 k-points): from 10 s to 12 s (both of those: bands at 320 k-points) on 16 vCPUs (AMD EPYC), summing to 32 s.", "BoltzTraP2, band interpolation and Boltzmann transport, 3 runs (8 atoms, 6 bands): from 6 s (100 irreducible k-points) to 8 s (589 irreducible k-points) on 4 vCPUs (AMD EPYC), summing to 20 s.", "Together these used 12 vCPU-minutes."]}}